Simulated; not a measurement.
{"series": "Loss of a proton from Ce(III) with n × silicate, at a net charge of +3 − n", "what_changes": "the number of ligands, n", "about": "These values are gathered from the members' own records, and the series may have further members that aren't given here. A pair of members is compared in the methods that have both. The methods disagree on it if two put it in opposite orders, each by more than any stated margin, and it's otherwise too close to tell if one is within that margin. Signs are counted likewise. A percentage is null where the mean size is within the margin. Agreement between methods doesn't show that they're right.", "quantities": [{"quantity": "pKa, with 12 outer waters", "methods_and_checks": ["Single points in def2-TZVPD and SMD water, with any CCSD(T) in a local approximation (DLPNO) and near its basis limit, on B3LYP-D4's structures and vibrations of the lowest forms that a learned potential proposed, at 25 °C. Any CCSD(T) has ωB97M-V's outer waters. All methods share their arrangements, which scatter by about 6 kJ/mol a solute, so small differences between members may be chance. Against 183 pKa values of complexes and oxoacids that were measured, or follow from measured constants, ωB97M-V's values with 12 outer waters were 1.6 powers of ten off on average (26% of their mean size), with a mean error of −0.3. The other methods' average misses were: PBE0-D3(BJ) 2.2, r²SCAN-D4 2.6, CCSD(T) 2.1 (on 81). Between like-charged cases that differ only in the ion or the ligand, the 1548 changes were off by 55% of their measured mean size, and 90% of the 1221 of a power of ten or more had the right sign. Within one oxidation state, the 563 changes were off by 80% of their measured mean size, and 85% of the 362 of a power of ten or more had the right sign. The check of ωB97M-V, whose marks were 2 powers of ten, 50% and 85%, was missed. "], "members": [{"member": "n = 1", "note": "[Ce(H₃SiO₄)(H₂O)₇]²⁺ ⇌ [Ce(H₃SiO₄)(OH)(H₂O)₆]⁺ + H⁺.", "ωB97M-V": 10.9, "PBE0-D3(BJ)": 10.4, "r²SCAN-D4": 8.4}, {"member": "n = 2", "note": "[Ce(H₃SiO₄)₂(H₂O)₆]⁺ ⇌ [Ce(H₃SiO₄)₂(OH)(H₂O)₄] + H₂O + H⁺.", "ωB97M-V": 12.2, "PBE0-D3(BJ)": 8.7, "r²SCAN-D4": 8.4}], "agreement": {"margin": 0.5, "all methods": {"on_each_member's_sign": {"agree": 2, "disagree": 0}, "on_each_pair's_order": {"agree": 0, "disagree": 1}}, "PBE0-D3(BJ) against ωB97M-V": {"on_each_member's_sign": {"agree": 2, "disagree": 0}, "on_each_pair's_order": {"agree": 0, "disagree": 1}, "mean_difference": -2.0, "mean_absolute_difference_as_percent_of_the_mean_size": 17.3, "mean_absolute_difference_in_changes_between_members_as_percent_of_their_mean_size": 230.8}, "r²SCAN-D4 against ωB97M-V": {"on_each_member's_sign": {"agree": 2, "disagree": 0}, "on_each_pair's_order": {"agree": 0, "disagree": 0, "too_close_to_tell": 1}, "mean_difference": -3.15, "mean_absolute_difference_as_percent_of_the_mean_size": 27.3, "mean_absolute_difference_in_changes_between_members_as_percent_of_their_mean_size": 100.0}}}, {"quantity": "pKa, with no outer waters", "methods_and_checks": ["Single points in def2-TZVPD and SMD water, with any CCSD(T) in a local approximation (DLPNO) and near its basis limit, on B3LYP-D4's structures and vibrations of the lowest forms that a learned potential proposed, at 25 °C. Each species' form was chosen by ωB97M-V, allowing for outer waters, and so needn't be its lowest without them, or in another method. Against 184 pKa values of complexes and oxoacids that were measured, or follow from measured constants, ωB97M-V's values with no outer waters were 3.7 powers of ten off on average (61% of their mean size), with a mean error of −1.6. The other methods' average misses were: PBE0-D3(BJ) 3.7, r²SCAN-D4 3.6, LC-ωPBE-D3(BJ) 3.8, CCSD(T) 4.3 (on 98). Between like-charged cases that differ only in the ion or the ligand, the 1583 changes were off by 91% of their measured mean size, and 87% of the 1256 of a power of ten or more had the right sign. Within one oxidation state, the 564 changes were off by 118% of their measured mean size, and 85% of the 363 of a power of ten or more had the right sign. The check of ωB97M-V, whose marks were 2 powers of ten, 50% and 85%, was missed. "], "members": [{"member": "n = 1", "note": "[Ce(H₃SiO₄)(H₂O)₇]²⁺ ⇌ [Ce(H₃SiO₄)(OH)(H₂O)₆]⁺ + H⁺.", "ωB97M-V": 9.0, "PBE0-D3(BJ)": 11.0, "r²SCAN-D4": 9.3, "LC-ωPBE-D3(BJ)": 11.7}, {"member": "n = 2", "note": "[Ce(H₃SiO₄)₂(H₂O)₆]⁺ ⇌ [Ce(H₃SiO₄)₂(OH)(H₂O)₄] + H₂O + H⁺.", "ωB97M-V": 9.6, "PBE0-D3(BJ)": 11.7, "r²SCAN-D4": 10.2, "LC-ωPBE-D3(BJ)": 11.7}], "agreement": {"margin": 0.5, "all methods": {"on_each_member's_sign": {"agree": 2, "disagree": 0}, "on_each_pair's_order": {"agree": 0, "disagree": 0, "too_close_to_tell": 1}}, "PBE0-D3(BJ) against ωB97M-V": {"on_each_member's_sign": {"agree": 2, "disagree": 0}, "on_each_pair's_order": {"agree": 1, "disagree": 0}, "mean_difference": 2.05, "mean_absolute_difference_as_percent_of_the_mean_size": 22.0, "mean_absolute_difference_in_changes_between_members_as_percent_of_their_mean_size": 16.7}, "r²SCAN-D4 against ωB97M-V": {"on_each_member's_sign": {"agree": 2, "disagree": 0}, "on_each_pair's_order": {"agree": 1, "disagree": 0}, "mean_difference": 0.45, "mean_absolute_difference_as_percent_of_the_mean_size": 4.8, "mean_absolute_difference_in_changes_between_members_as_percent_of_their_mean_size": 50.0}, "LC-ωPBE-D3(BJ) against ωB97M-V": {"on_each_member's_sign": {"agree": 2, "disagree": 0}, "on_each_pair's_order": {"agree": 0, "disagree": 0, "too_close_to_tell": 1}, "mean_difference": 2.4, "mean_absolute_difference_as_percent_of_the_mean_size": 25.8, "mean_absolute_difference_in_changes_between_members_as_percent_of_their_mean_size": 100.0}}}]}